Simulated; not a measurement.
{"formula": "Sr2BiScO6", "space_group": "P2_1/c", "property": "point defect", "of": {"defect": "Zr on Sc's site"}, "method": {"name": "r²SCAN supercell at one k-point, searched from several starting structures in PBEsol, corrected for its size, and set against HSE06's band edges", "program": "VASP 6.6.1, with our DFT code for the band edges and the permittivity, and pydefect 0.10.1 for the correction", "known_error": "Twenty donors' levels were 0.15 eV from measured ones on average, but the seven deeper than 0.1 eV were 0.4 off and the worst 1.4; formation energies were 0.5 eV off for Schottky and Frenkel pairs, nearly all in halides, and a like calculation of neutral oxygen vacancies was 0.8 eV off."}, "notes": ["Charges from +1 to −3 were calculated, in a supercell of 80 atoms whose images lie 11.6 Å apart. There, at one mean-value k-point, away from Γ, VASP relaxed 17 defect structures with PBEsol, and then, with r²SCAN, the best at each charge that the defect held. A relaxation stops, often at its first step in the second functional, once it is predicted to gain under 4 meV more in the first or 8 meV in the second, and that gain is counted. One that runs out of steps may have up to 50 meV left. The size correction (after Kumagai and Oba) uses a static permittivity of 19 to 22 by axis.", "Where Zr has a partly filled d or f shell, its levels are less sure, since r²SCAN misplaces such a shell.", "Only the nearest neighbours are listed, so longer bonds may be left out. In such a compound of Bi, HSE06's gap may be too wide as well as too narrow, and the levels' depths err with it. The edges' error also passes into the formation energies of charged states, and of those with a shallow or localised carrier.", "The remaining notes are on the crystal's structure and ground state.", "The gap in r²SCAN is typically 20 to 30% too narrow, by our tests."], "caution": "Some of these results are doubtful; see the notes after them.", "values": {"host_band_gap_eV": 3.71, "stable_charges": null, "transition_levels": [{"charges": "+1/0", "above_valence_band_eV": null, "below_conduction_band_eV": null}], "formation_energy_with_fermi_level_at_valence_band_top_eV": {"+1": -2.1, "0": null}, "formation_energy_with_fermi_level_in_mid_gap_eV": -0.25, "growth_for_these_energies": {"favours_the_defect": "most", "chemical_potentials_from_elements_at_0_K_eV": {"Zr": -9.81, "Sc": -8.48}, "in_equilibrium_with": ["O₂ gas at 1000 K and 1 bar", "solid Sr₂Bi₂O₅ from the Materials Project", "solid SrZrO₃ from the Materials Project"]}}, "structure": {"cell": {"a": 5.784, "b": 5.827, "c": 10.031, "beta": 125.2}, "sites": [["Sr", "4e", 0.2572, 0.0334, 0.7501], ["Bi", "2a", 0, 0, 0], ["Sc", "2d", 0.5, 0, 0.5], ["O", "4e", 0.1758, 0.0187, 0.2499], ["O", "4e", 0.2512, 0.7135, 0.0391], ["O", "4e", 0.3257, 0.2134, 0.0391]], "relaxed_in": "r²SCAN", "starting_structure": "a calculated one from the Alexandria database"}, "ground_state": {"method": "r²SCAN", "program": "our DFT code", "energy_above_hull_meV_per_atom": 0, "magnetic_order": "none"}, "notes_on_the_results": {"notes": ["Aligned by the mean electrostatic potential, HSE06's valence-band top lies 0.75 eV below r²SCAN's, and its conduction-band bottom 0.35 eV above r²SCAN's, whose gap is 2.60 eV with the supercell's settings. These values leave out spin–orbit coupling, which widens the ground state's gap by 0.04 eV. Unless it is said below, a deep level stays put while those edges move, so its depth changes by that edge's shift.", "The level (+1/0) isn't settled: at a charge of 0, the search for a trapped electron found only one that has at most a quarter of its orbital on any one atom, and whose depth this method can't give. Such a carrier can still be a small polaron that one atom shares with its neighbours. By r²SCAN or r²SCAN+rVV10, with the self-interaction taken out, most that we examined had over two thirds of their orbital on seven atoms.", "At a charge of +1, it has 6 O at 2.08 Å, where Sc had 6 O at 2.10 Å. At a charge of −1, it has 6 O at 1.96 to 2.11 Å, where Sc had 6 O at 2.10 Å. At a charge of −3, it has 6 O at 1.98 to 2.13 Å, where Sc had 6 O at 2.10 Å.", "The following capture's numbers are only for information, and aren't settled, since the energy of one of its two charges isn't. At a charge of −3 the defect can capture a hole from the valence-band top, which frees 3.12 eV. The atoms then move, by 3.9 amu^½ Å in mass-weighted distance, and give 0.62 eV to phonons, so the emission peaks at 2.50 eV. Of that relaxation, 0.21 eV is the correction for the cell's size, mostly for the ions' polarisation beyond it. The motion and its forces are only those within the cell. By the forces that set off that motion, the phonons' mean energy is 59 meV, and so the Huang–Rhys factor is 11. That makes the band 0.45 eV wide at half its height in the cold, and 0.50 eV at 300 K. The two states' parabolas cross 2.5 eV up, which is the classical barrier to capture without light. Any error in HSE06's gap passes into these energies. This capture is at the level (−2/−3), 3.12 eV above the valence-band top and 0.58 eV below the conduction-band bottom. That isn't among the levels above, since the state at a charge of −2 misses being stable by 0.08 eV where it comes nearest. In that state, with one unpaired electron and 80% of the atoms' spin on one Bi and six O, it has 6 O at 1.97 to 2.12 Å, where Sc had 6 O at 2.10 Å.", "These further numbers aren't settled. A state at a charge of 0 isn't counted, since a carrier might trap itself more deeply. If it is counted, then by r²SCAN's own states, at +1, 0, −1, −2 and −3, the metastable (+1/0) lies 0.57 eV below the conduction-band bottom. At a charge of 0 the search for a trapped electron found one that is bound by 0.78 eV, but only 24% of it lies on its leading atom. The distortion that traps the electron costs 0.98 eV, so that its light would peak at 1.95 eV.", "At a charge of −1, but for the move of the conduction-band bottom to HSE06's, electrons are bound hardly more deeply than in the perfect crystal, if at all, and may lie on the host. So that charge isn't counted. At a charge of −3, but for the move of the conduction-band bottom to HSE06's, electrons are bound hardly more deeply than in the perfect crystal, if at all, and may lie on the host. So that charge isn't counted. Whether a charge more negative than 0 is stable isn't known, since that turns on an energy that this method can't give.", "These numbers aren't settled, and are only for information. The charges that came out stable are +1, −1 and −3. With the Fermi level at the valence-band top, the formation energy came out at 1.58 eV or less at a charge of 0, 3.98 eV at −1, 7.25 eV at −2 and 10.37 eV at −3. A bound isn't a run's energy, but that of the next charge with a weakly bound carrier added. Counted from the valence-band top, the runs put the level (+1/−1) at 3.04 eV and the level (−1/−3) at 3.20 eV.", "O₂ is taken as no richer than at 1000 K and 1 bar, and all else is at 0 K. With the Fermi level less than 2.10 eV above the valence-band top its energy is below zero, so it would form until it had pushed the Fermi level back."]}, "run_times": {"this_property": ["Our DFT code, r²SCAN single point (20 atoms, 36 k-points): 10 s on 4 vCPUs (Intel Xeon).", "Our DFT code, HSE06 single point with band energies (20 atoms, 36 k-points, bands at 5 k-points): 91 s on 16 vCPUs (Intel Xeon).", "Our DFT code, r²SCAN single point with band energies (20 atoms, 64 k-points, bands at 4 k-points): 52 s on 4 vCPUs (Intel Xeon).", "Our DFT code, r²SCAN DFPT Γ-point phonons, permittivity and Born charges with their ground state (20 atoms, 60 k-points, 144-point k-mesh for the field's response in a reduced basis): 12 min on 16 vCPUs (Intel Xeon).", "pydefect, finite-size charge corrections, 24 runs: 2 to 3 s each on 4 vCPUs (AMD EPYC), summing to 57 s.", "Its runs, timed or not, include those on the perfect crystal, and any on an element, but not those behind its hull of competing phases."]}}